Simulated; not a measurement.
{"material": "amorphous Y₄₈Zr₃₀Al₂₂ oxide", "family": "amorphous high-κ oxides", "design": {"base": "Y", "second": "Zr", "second_percent": 30, "third": "Al", "third_percent": 22, "fourth": null, "fourth_percent": 0, "nitrogen": 0}, "nominal_atomic_percent": {"Al": 8.3, "O": 62.26, "Y": 18.11, "Zr": 11.32}, "method": "One cell of this glass, which learned potentials quenched from the melt and DFT then relaxed. One cell's values scatter about the glass's. Springs kept the hot anions from pairing. So fast a quench leaves more disorder than a real glass has, and the composition may really crystallise or unmix. VASP then calculated the cells in r²SCAN+rVV10 at one k-point, without spin. A cell counts as relaxed if no force is over 0.15 eV/Å. A learned potential proposes how the ions follow a strain or a field, and directions in which it slides are pinned. That can leave one cell's modulus a fifth too high. The moduli are Voigt's averages, an upper bound. Neighbours are counted within 1.32 times the cation's usual distance to its three nearest anions, and their means are over the cations. The mean bond length averages each kind of bond's median. The formation energy is from the elements' crystals and molecules, whose runs had their own cutoff and k-meshes, with no correction. The electrons' responses are plain r²SCAN's. The spectrum is of independent electrons on a finer mesh, with the empty bands raised by HSE06's shift. Tauc's line is fitted where α is 30,000 to 200,000 per cm, and no gap is given where it ends well below the cells' lowest transitions. The index is at 633 nm, from ε∞ in a finite field, with that spectrum's dispersion.", "check_against_measurements": {"summary": "Against measurements on dense films and bulk glasses of oxides and oxynitrides, this method's mean error, and its root-mean-square error in a change, were: density 1% low and 5% (45 cases); Young's modulus 18% low and 21% (29 cases); index 1% high and 3% (34 cases); dielectric constant κ 3% low and 37% (76 cases); Tauc gap 13% low and 23% (31 cases, and 1 with no value). Over amorphous materials of all sorts, they were 1% high and 2% for 50 bond lengths, and 1% high and 13% for 53 coordination numbers. No formation energy or thermal conductivity was compared.", "properties": {"density": {"bar": "met", "least_change_taken_as_resolved": "12%"}, "Young's modulus": {"bar": "missed, with an error in a change of 21% (23% among films), against a bar of 11% and 64% for predicting no change", "least_change_taken_as_resolved": "26%"}, "refractive index": {"bar": "missed, with an error in a change of 4.1% among films, against a bar of 3.5% and 19% for predicting no change", "least_change_taken_as_resolved": "7%"}, "dielectric constant κ": {"bar": "missed, with an error in a change of 37% (45% among films), against a bar of 15% and 90% for predicting no change", "least_change_taken_as_resolved": "57%"}, "Tauc gap": {"bar": "missed, with an error in a change of 23%, against a bar of 9% and 39% for predicting no change", "least_change_taken_as_resolved": "26%"}, "mean bond length": {"bar": "missed, with an error in a change of 2.7% among films, against a bar of 2% and 22% for predicting no change", "least_change_taken_as_resolved": "4%"}, "mean coordination number": {"bar": "missed, with an error in a change of 13% (15% among films), against a bar of 10% and 69% for predicting no change", "least_change_taken_as_resolved": "17%"}}}, "known_limit": "In the comparison with measurements, five of nine films with much La or Zr had a calculated κ of 1.6 to 1.8 times the measured one, though two of LaLuO₃ had a third too little. So a rise in κ that comes from adding either may not be real.", "atoms_in_the_cell": {"Al": 8, "O": 61, "Y": 18, "Zr": 11}, "density_g_per_cm3": 5.181, "youngs_modulus_gpa": 143.47, "mean_coordination": 6.297, "mean_bond_length_angstrom": 2.181, "formation_energy_ev_per_atom": -3.686, "static_dielectric_constant": 19.597, "refractive_index": 2.035, "tauc_gap_ev": 5.357, "bulk_modulus_gpa": 125.128, "shear_modulus_gpa": 54.806, "electronic_dielectric_constant": 4.024, "hse06_gap_between_levels_at_gamma_ev": 5.172, "failures": [], "structure_from_the_learned_potential": {"cubic_cell_side_angstrom": 10.659, "positions_angstrom": {"Al": [[3.384, 1.689, 1.714], [4.985, 4.18, 1.182], [9.707, 5.612, 7.386], [1.475, 3.012, 3.931], [8.208, 0.232, 1.976], [8.817, 3.318, 8.708], [10.122, 0.524, 8.593], [1.827, 9.679, 7.16]], "O": [[4.224, 6.531, 8.263], [4.993, 3.938, 3.045], [0.313, 7.165, 0.99], [8.06, 4.885, 7.897], [6.925, 7.586, 8.445], [7.734, 0.795, 0.39], [2.235, 2.644, 8.942], [3.501, 10.241, 7.909], [2.619, 4.452, 7.083], [4.451, 6.298, 4.897], [5.43, 4.713, 10.091], [7.389, 2.35, 8.792], [2.579, 2.437, 5.208], [4.092, 2.77, 0.567], [5.319, 8.126, 10.566], [2.058, 7.924, 9.31], [8.773, 9.563, 5.192], [5.153, 0.212, 10.434], [2.161, 4.555, 3.734], [1.777, 0.123, 5.758], [5.098, 2.016, 5.094], [9.274, 9.69, 9.016], [10.148, 8.608, 3.064], [0.021, 2.805, 4.852], [4.095, 5.735, 1.465], [10.254, 3.807, 7.721], [6.353, 8.075, 5.959], [7.298, 0.698, 3.425], [7.715, 7.321, 3.609], [9.817, 1.061, 6.971], [6.915, 4.748, 4.63], [2.536, 5.206, 9.927], [4.769, 2.132, 8.699], [8.943, 4.321, 10.206], [8.573, 3.077, 3.15], [6.62, 10.285, 7.836], [2.828, 8.227, 6.389], [8.722, 6.734, 6.314], [7.749, 2.406, 5.511], [5.071, 8.224, 3.09], [0.348, 3.75, 1.212], [4.576, 0.903, 2.691], [6.664, 3.205, 1.34], [10.072, 1.979, 9.633], [1.218, 0.2, 8.499], [5.295, 4.114, 7.036], [10.612, 6.242, 8.784], [1.936, 1.904, 2.669], [9.829, 0.677, 2.48], [8.683, 7.648, 10.526], [0.32, 9.756, 0.458], [9.763, 5.576, 2.931], [7.519, 5.787, 1.437], [4.596, 9.843, 5.236], [2.819, 8.021, 1.175], [0.256, 5.745, 6.007], [1.725, 7.361, 3.672], [2.607, 0.478, 0.634], [2.711, 9.762, 3.245], [0.349, 8.531, 7.141], [7.623, 9.234, 1.764]], "Y": [[0.657, 4.177, 9.72], [0.419, 1.336, 0.925], [10.39, 7.724, 5.069], [7.312, 5.955, 9.826], [1.106, 2.26, 6.871], [7.188, 9.387, 10.083], [9.295, 1.01, 4.773], [1.94, 6.533, 7.49], [9.155, 4.456, 4.822], [6.543, 5.958, 6.529], [1.768, 5.717, 2.063], [4.4, 9.552, 1.475], [3.95, 4.16, 5.188], [5.913, 6.144, 3.127], [6.777, 9.226, 4.17], [4.993, 8.699, 7.502], [6.261, 1.74, 7.001], [8.276, 8.858, 7.144]], "Zr": [[8.914, 4.231, 1.6], [3.712, 6.906, 10.292], [6.536, 2.664, 3.706], [3.24, 0.878, 9.349], [0.046, 8.183, 9.756], [8.869, 7.459, 1.958], [3.968, 4.109, 8.591], [3.499, 8.059, 4.469], [1.199, 8.9, 2.078], [6.215, 1.979, 10.4], [3.445, 0.643, 4.559]]}}, "structure_relaxed_by_dft": {"cubic_cell_side_angstrom": 10.675, "positions_angstrom": {"Al": [[3.374, 1.688, 1.713], [4.991, 4.177, 1.186], [9.721, 5.618, 7.405], [1.477, 3.017, 3.927], [8.207, 0.243, 1.973], [8.836, 3.316, 8.735], [10.133, 0.524, 8.595], [1.835, 9.695, 7.171]], "O": [[4.236, 6.533, 8.277], [4.999, 3.956, 3.043], [0.311, 7.178, 1.002], [8.074, 4.888, 7.914], [6.936, 7.599, 8.461], [7.74, 0.804, 0.387], [2.234, 2.649, 8.963], [3.499, 10.237, 7.936], [2.624, 4.455, 7.093], [4.456, 6.313, 4.903], [5.464, 4.667, 10.104], [7.403, 2.357, 8.805], [2.585, 2.447, 5.2], [4.086, 2.772, 0.572], [5.324, 8.145, 10.578], [2.059, 7.927, 9.325], [8.779, 9.578, 5.198], [5.157, 0.222, 10.454], [2.175, 4.559, 3.727], [1.797, 0.133, 5.776], [5.11, 2.024, 5.099], [9.293, 9.705, 9.026], [10.162, 8.622, 3.079], [0.024, 2.812, 4.853], [4.122, 5.746, 1.447], [10.272, 3.819, 7.741], [6.366, 8.081, 5.969], [7.305, 0.706, 3.427], [7.724, 7.327, 3.62], [9.836, 1.068, 6.974], [6.915, 4.746, 4.641], [2.548, 5.213, 9.945], [4.771, 2.127, 8.706], [8.959, 4.327, 10.228], [8.587, 3.086, 3.148], [6.632, 10.302, 7.844], [2.84, 8.238, 6.405], [8.732, 6.745, 6.338], [7.773, 2.419, 5.512], [5.077, 8.239, 3.094], [0.348, 3.767, 1.214], [4.565, 0.906, 2.695], [6.66, 3.193, 1.35], [10.079, 1.983, 9.638], [1.214, 0.2, 8.511], [5.307, 4.113, 7.05], [10.63, 6.261, 8.794], [1.919, 1.907, 2.657], [9.834, 0.675, 2.475], [8.695, 7.66, 10.545], [0.327, 9.763, 0.467], [9.783, 5.596, 2.942], [7.532, 5.796, 1.441], [4.609, 9.862, 5.253], [2.824, 8.033, 1.174], [0.247, 5.742, 6.017], [1.738, 7.374, 3.674], [2.607, 0.475, 0.633], [2.713, 9.779, 3.256], [0.367, 8.542, 7.132], [7.636, 9.253, 1.771]], "Y": [[0.663, 4.187, 9.736], [0.411, 1.33, 0.917], [10.394, 7.72, 5.078], [7.326, 5.957, 9.845], [1.114, 2.27, 6.874], [7.192, 9.404, 10.093], [9.311, 1.013, 4.774], [1.939, 6.543, 7.496], [9.161, 4.449, 4.836], [6.549, 5.964, 6.548], [1.779, 5.73, 2.064], [4.408, 9.565, 1.478], [3.959, 4.171, 5.198], [5.919, 6.157, 3.128], [6.791, 9.241, 4.175], [5.004, 8.714, 7.517], [6.279, 1.763, 7.009], [8.288, 8.867, 7.154]], "Zr": [[8.947, 4.248, 1.608], [3.709, 6.927, 10.299], [6.544, 2.679, 3.705], [3.243, 0.875, 9.367], [0.042, 8.197, 9.789], [8.88, 7.474, 1.965], [3.972, 4.108, 8.612], [3.509, 8.077, 4.484], [1.205, 8.91, 2.1], [6.22, 1.996, 10.409], [3.46, 0.649, 4.568]]}}, "run_times": ["melt and quench on the learned potential PET-MAD-S 1.6 (with VASP's single points, to correct its pressure), 6 runs (98 to 101 atoms): 7,141 to 10,897 s each on 4 vCPUs (AMD EPYC).", "r²SCAN+rVV10 relaxation in VASP, 6 runs (98 to 101 atoms): 291 to 909 s each on 16 vCPUs (AMD EPYC, Intel Xeon).", "r²SCAN response to a field in VASP, 4 runs (98 to 101 atoms): 1,328 to 2,577 s each on 16 vCPUs (AMD EPYC).", "r²SCAN+rVV10 force constants in VASP, 4 runs (98 to 101 atoms): 465 to 1,028 s each on 16 vCPUs (AMD EPYC).", "r²SCAN+rVV10 elastic constants in VASP, 6 runs (98 to 101 atoms): 778 to 1,103 s each on 16 vCPUs (AMD EPYC, Intel Xeon).", "HSE06 levels in VASP, 4 runs (98 to 101 atoms): 209 to 425 s each on 16 vCPUs (AMD EPYC).", "r²SCAN optical spectrum in VASP, 4 runs (98 to 101 atoms): 609 to 1,165 s each on 16 vCPUs (AMD EPYC)."]}